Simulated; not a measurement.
{"formula": "YCu2InO4", "space_group": "P-3m1", "property": "dielectric response", "method": {"name": "r²SCAN perturbation theory, at 0 K", "program": "dft", "known_error": "In our tests against measurements, in r²SCAN, electronic permittivities under 5, in transition metals' compounds, were typically 10% off (4 crystals), and static ones under 20 were 4% off (85, mostly measured at room temperature)."}, "notes": ["In our tests on crystals that have gaps under 1.5 eV and no Pb or Bi, the electronic permittivity was up to 40% off.", "Our six compounds of Cu had electronic permittivities 15 to 38% too high.", "The indices and the reflectance, at normal incidence, hold well below the gap and above the vibrations, and the polarisability is by Clausius and Mossotti's relation. A single permittivity is a mean over directions, and the single index and the reflectance follow from the mean electronic permittivity. The principal indices are listed lowest first, and the birefringence is their spread.", "Tensors have x along a and y in the plane of a and b, and a Born tensor is that of the atom at its site's listed position, with a row for each direction of the field. An element's sites are numbered in the structure's order.", "The listed frequencies are harmonic, at Γ and transverse, with each degenerate set given once. Stability away from Γ wasn't calculated.", "The remaining notes are on the crystal's structure and ground state.", "r²SCAN binds monovalent Cu in oxides too weakly against divalent Cu and the metal, by about 0.1 eV for each Cu atom in our test against measurement. So it makes Cu₂O unstable against CuO and Cu, though the real one is stable.", "r²SCAN puts Cu's and Ag's filled d levels too high, so such a compound's gap is typically 0.8 to 1.5 eV too narrow, and can close."], "caution": "Some of these results are doubtful; see the notes after them.", "values": {"static_permittivity": 9.28, "electronic_permittivity": 4.88, "ionic_permittivity": 4.4, "refractive_index": 2.21, "principal_refractive_indices": [2.088, 2.267, 2.267], "birefringence": 0.179, "reflectance_below_the_gap": 0.142, "electronic_polarisability_Å3_per_formula_unit": 15.6, "static_permittivity_tensor": [[10.3, 0, 0], [0, 10.3, 0], [0, 0, 7.2]], "electronic_permittivity_tensor": [[5.14, 0, 0], [0, 5.14, 0], [0, 0, 4.36]], "born_charges_e": [{"site": "Y", "mean": 3.91, "tensor": [[4.15, 0, 0], [0, 4.15, 0], [0, 0, 3.44]]}, {"site": "Cu", "mean": 0.54, "tensor": [[0.1, 0, 0], [0, 0.1, 0], [0, 0, 1.41]]}, {"site": "In", "mean": 3.32, "tensor": [[3.61, 0, 0], [0, 3.61, 0], [0, 0, 2.73]]}, {"site": "O1", "mean": -2.22, "tensor": [[-2.12, 0, 0], [0, -2.12, 0], [0, 0, -2.44]]}, {"site": "O2", "mean": -1.92, "tensor": [[-1.86, 0, 0], [0, -1.86, 0], [0, 0, -2.05]]}], "infrared_active_frequencies_cm-1": [37, 128, 180, 261, 323, 351, 616, 666], "permittivity_that_each_adds": [0.0, 0.54, 0.01, 0.46, 0.01, 2.9, 0.43, 0.05], "other_optical_frequencies_cm-1": [108, 219, 346, 398, 667, 730], "highest_polar_longitudinal_frequency_cm-1": 725}, "structure": {"cell": {"a": 3.428, "c": 11.42}, "sites": [["Y", "1a", 0, 0, 0], ["Cu", "2d", "1/3", "2/3", 0.2528], ["In", "1b", 0, 0, 0.5], ["O", "2d", "1/3", "2/3", 0.0942], ["O", "2d", "1/3", "2/3", 0.4124]], "relaxed_in": "r²SCAN", "starting_structure": "a calculated one from the Open Quantum Materials Database"}, "ground_state": {"method": "r²SCAN", "program": "dft", "energy_above_hull_meV_per_atom": 40, "magnetic_order": "none"}, "notes_on_the_results": {"notes": ["The k-mesh may be coarse for the vibrations. It wasn't refined further, since a small error in their forces would change the static permittivity by under 4%.", "The least direct gap is only 1.29 eV in r²SCAN, whose gaps are usually too narrow, so the electronic permittivity and the figures that grow with it may be too large. In our tests r²SCAN's ε∞ was 7% above measurement in GaAs, but 29% in Cu₂O, whose band edge has d states.", "Of the 4.40 that the ions add to the mean permittivity, 2.90 comes from the vibration at 351 cm⁻¹ (kinetic energy 82% O), 0.54 from that at 128 cm⁻¹ (66% Cu, 17% Y and 16% In) and 0.46 from that at 261 cm⁻¹ (42% Cu, 35% Y and 14% In). The polar vibrations' mean frequency, weighted by what each adds and taken over inverse squares, is 260 cm⁻¹.", "The lowest optical vibration's kinetic energy is 39% Y, 38% In and 23% O, and the highest one's 84% O and 16% Cu.", "The structure's symmetry forbids piezoelectricity."]}, "run_times": {"this_property": ["r²SCAN DFPT Γ-point phonons, permittivity and Born charges with their ground state (8 atoms, 225 k-points, further k-points of its own for the field's response): 29 s on 16 vCPUs (AMD EPYC)."]}}